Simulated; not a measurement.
{"formula": "C15H13Br2ClN2O3", "space_group": "P-1", "property": "band gap", "method": {"name": "HSE06, without phonons or spin–orbit coupling, but for the values that name the coupling", "program": "dft", "known_error": ""}, "notes": ["HSE06's band edges were sought on its k-mesh, at points where the ground state's bands lie at or near their edges, and where its own levels pointed to a narrower gap. So a place that symmetry doesn't fix is usually taken from those bands, and is only rough.", "Coordinates of k are in the reciprocal axes of the conventional cell."], "values": {"band_gap_eV": 3.02, "gap_type": "indirect", "valence_top_at": "zone-boundary point k = (0.5, 0, 0)", "conduction_bottom_at": "zone-boundary point k = (0, 0.5, −0.5)", "least_direct_gap_eV": 3.08, "least_direct_gap_at": "near k = (−0.57, 0.15, 0.33)", "band_gap_with_spin_orbit_eV": 3.02}, "structure": {"cell": {"a": 8.834, "b": 8.936, "c": 11.16, "alpha": 97.29, "beta": 111.64, "gamma": 99.88}, "sites": [["C", "2i", 0.0374, 0.0704, 0.2108], ["C", "2i", 0.0569, 0.5744, 0.227], ["C", "2i", 0.0528, 0.1615, 0.1224], ["C", "2i", 0.0833, 0.3902, 0.4155], ["C", "2i", 0.0777, 0.6071, 0.6767], ["C", "2i", 0.1002, 0.297, 0.5144], ["C", "2i", 0.0855, 0.51, 0.7665], ["C", "2i", 0.1828, 0.0525, 0.3086], ["C", "2i", 0.1801, 0.9632, 0.4112], ["C", "2i", 0.213, 0.5671, 0.3165], ["C", "2i", 0.2082, 0.2334, 0.1277], ["C", "2i", 0.2275, 0.4792, 0.4116], ["C", "2i", 0.3403, 0.1245, 0.3157], ["C", "2i", 0.3522, 0.2136, 0.2249], ["C", "2i", 0.4065, 0.0695, 0.8584], ["H", "2i", 0.0468, 0.645, 0.1538], ["H", "2i", 0.0859, 0.1196, 0.6714], ["H", "2i", 0.0864, 0.9811, 0.796], ["H", "2i", 0.2247, 0.304, 0.589], ["H", "2i", 0.1846, 0.7505, 0.6056], ["H", "2i", 0.2162, 0.3054, 0.058], ["H", "2i", 0.314, 0.036, 0.6633], ["H", "2i", 0.3491, 0.4756, 0.4828], ["H", "2i", 0.3977, 0.1489, 0.9369], ["H", "2i", 0.3664, 0.9496, 0.8666], ["H", "2i", 0.4511, 0.1091, 0.3929], ["H", "2i", 0.4743, 0.2698, 0.2304], ["H", "2i", 0.4632, 0.9087, 0.1307], ["O", "2i", 0.219, 0.6916, 0.679], ["O", "2i", 0.3012, 0.0989, 0.7359], ["O", "2i", 0.3092, 0.9661, 0.5064], ["N", "2i", 0.0288, 0.8759, 0.3971], ["N", "2i", 0.0341, 0.7905, 0.489], ["Br", "2i", 0.2993, 0.494, 0.8816], ["Br", "2i", 0.4078, 0.6775, 0.303], ["Cl", "2i", 0.128, 0.8126, 0.997]], "relaxed_in": "r²SCAN+rVV10", "starting_structure": "a measured one from the Crystallography Open Database"}, "ground_state": {"method": "r²SCAN+rVV10", "program": "dft", "energy_above_hull_meV_per_atom": 316, "band_gap_eV": 2.28, "magnetic_order": "none"}, "notes_on_the_results": {"notes": ["Spin–orbit coupling doesn't change the gap in r²SCAN on this structure, and so is taken not to change HSE06's.", "The remaining notes are on the crystal's structure and ground state.", "Its volume ends 7% smaller than in the measured structure from which it began. The calculation leaves out thermal and zero-point expansion."]}, "run_times": {"this_property": ["HSE06 single point with band energies (72 atoms, 12 k-points, bands at 5 k-points): 45 s on 32 vCPUs (Intel Xeon).", "r²SCAN single point, 2 runs (72 atoms): 7 s (12 k-points) and 39 s (72 k-points) on 16 vCPUs.", "r²SCAN single point with band energies, 3 runs (72 atoms, 12 k-points): from 10 s (bands at 15 k-points) to 26 s (bands at 69 k-points) on 16 vCPUs (AMD EPYC), summing to 60 s.", "r²SCAN+SOC single point with band energies (72 atoms, 12 k-points, with a search for the band edges over many further k-points): 29 s on 16 vCPUs (AMD EPYC).", "Together these used 60 vCPU-minutes.", "Of these, the runs added for a study of the band edges with spin–orbit coupling (methods run: r²SCAN, r²SCAN+SOC) used 36 vCPU-minutes.", "A calculation may also rest on runs that weren't added for it."]}}